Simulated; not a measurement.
{"material": "amorphous Ge₀.₆Mg₀.₄O₁.₃₇N₀.₁₅ on SiGe₃", "family": "amorphous insulators on silicon, germanium and other cubic channels", "design": {"channel": "SiGe3", "host": "Ge", "guest": "Mg", "share": 0.4, "nitrogen": 0.1}, "what": "one periodic stack of amorphous Ge₀.₆Mg₀.₄O₁.₃₇N₀.₁₅ and SiGe₃(001), with two interfaces", "formula": "Mg23Ge98N10O92Si24", "method": "A stack is periodic, with two abrupt interfaces on SiGe₃(001), and has no native oxide, interlayer, hydrogen or fixed charge. The insulator has just enough extra anions to take the electrons of the faces' cut bonds. The channel is an unstrained, ordered cell of eight atoms, and not a random alloy. The insulator was melted and quenched between the faces by the learned potential PET-MAD, with every mass set to 25 u, under restraints that keep the channel whole, its back bonds free of anions, the anions apart and the film unpolarised. Then r²SCAN relaxed it for up to about eight steps at one k-point, with the channel's inner planes held, and lined up the two sides by the potentials at their atoms. The insulator's edges are medians over 6 cells of the glass alone, which PET-MAD quenched and r²SCAN relaxed. They are from PBE0 with 1/ε∞ of exact exchange, in one snapshot of PET-MAD's zero-point and 300 K vibrations. The channel's edges are HSE06's at r²SCAN's lattice, with the valence edge raised as spin–orbit coupling raises r²SCAN's. The code is our DFT code, but for the channel's lattice and spin–orbit shift and the glass's ε∞, which are VASP's.", "check_against_measurements": {"summary": "This method failed its check, against internal photoemission from one group on 12 channels and photoemission from seven groups on silicon. Between channels, a change in the insulator's conduction edge over the channel's valence edge was 0.68 eV off (root mean square), where 0.5 was allowed and predicting no change gives 0.70. A change of insulator was 0.69 eV off for electrons, against 0.64, and 0.87 for holes, against 0.92. Without silica, both were about twice as far off as predicting no change. Against internal photoemission, the conduction edges of insulators other than silica lay 0.5 eV too low on silicon, on average, and 0.5 eV too high on germanium. Barriers for holes were 0.7 eV too high on average, and Al₂O₃'s and HfO₂'s on silicon 0.9 to 2.3 eV too high. Nine of the alloy channels weren't compared, SiGe among them. The channel's gap, which the barrier for electrons subtracts, is unchecked, as are the density, the permittivity and the bonds.", "properties": {}}, "caveats": ["The potential feels no long-range field, and it sets where the ions near the interface end up, and so the interface's dipole. Melting eight pairs again in r²SCAN moved their mean barriers by up to 0.7 eV, and the standard errors leave that out.", "A stack has a gap if r²SCAN gives it over 0.3 eV at its one k-point. The others are averaged in, and the mean is unsound if they are the majority.", "By our own rule, a cell is partly crystallised if its cations' strongest Bragg peak is over half a perfect crystal's. Glassy ones have 0.15 to 0.4 of it, and some lie between.", "The hybrid's gaps of these glasses can miss those of real films by about 2 eV either way. Silica's is 9.9 eV against a measured 8.9 (Afanas'ev and Stesmans, 2000)."], "this_stack": {"electron_barrier_ev": 1.324, "hole_barrier_ev": 3.362, "r2scan_gap_at_one_k_point_ev": 1.043}, "mean_of_all_stacks": {"electron_barrier_ev": 1.176, "hole_barrier_ev": 3.507, "percent_with_a_gap": 50.0}, "partly_crystallised": false, "strongest_bragg_peak_of_the_cations": 0.275, "mean_atom_of_the_channel_faces": {"bonds_to_insulator_anions": 2.0, "bonds_to_insulator_cations": 0.0, "bonds_along_the_face": 0.0, "share_with_under_four_bonds": 0.0}, "largest_force_left_ev_angstrom": 0.076, "quench_ps": 14.7, "structure_from_learned_potential": {"lattice_angstrom": [[11.229, 0.0, 0.0], [0.0, 11.229, 0.0], [0.0, 0.0, 32.951]], "sites_fractional": [["Ge", 0.9804, 0.9839, 0.4249], ["Ge", 0.2852, 0.2704, 0.4291], ["Ge", 0.9844, 0.4936, 0.4235], ["Ge", 0.263, 0.7848, 0.4242], ["Ge", 0.4786, 0.994, 0.4295], ["Ge", 0.7645, 0.2855, 0.4303], ["Ge", 0.486, 0.4903, 0.4278], ["Ge", 0.7718, 0.772, 0.4249], ["Ge", 0.3753, 0.1265, 0.3821], ["Ge", 0.3686, 0.629, 0.3857], ["Ge", 0.8637, 0.1295, 0.387], ["Ge", 0.8714, 0.6268, 0.3807], ["Si", 0.1346, 0.3795, 0.3876], ["Si", 0.1259, 0.8878, 0.3801], ["Si", 0.6288, 0.3859, 0.3841], ["Si", 0.6241, 0.8855, 0.3865], ["Si", 0.2508, 0.0057, 0.3397], ["Si", 0.2493, 0.5, 0.3427], ["Si", 0.7465, 0.002, 0.3427], ["Si", 0.7482, 0.502, 0.3403], ["Ge", 0.0039, 0.2521, 0.3449], ["Ge", 0.0041, 0.753, 0.3409], ["Ge", 0.5055, 0.2542, 0.3422], ["Ge", 0.5039, 0.7527, 0.3437], ["Ge", 0.1264, 0.1236, 0.2982], ["Ge", 0.3736, 0.3764, 0.2982], ["Ge", 0.1264, 0.6236, 0.2982], ["Ge", 0.3736, 0.8764, 0.2982], ["Ge", 0.6264, 0.1236, 0.2982], ["Ge", 0.8736, 0.3764, 0.2982], ["Ge", 0.6264, 0.6236, 0.2982], ["Ge", 0.8736, 0.8764, 0.2982], ["Ge", 0.0014, 0.9986, 0.2546], ["Ge", 0.2486, 0.2514, 0.2546], ["Ge", 0.0014, 0.4986, 0.2546], ["Ge", 0.2486, 0.7514, 0.2546], ["Ge", 0.5014, 0.9986, 0.2546], ["Ge", 0.7486, 0.2514, 0.2546], ["Ge", 0.5014, 0.4986, 0.2546], ["Ge", 0.7486, 0.7514, 0.2546], ["Ge", 0.3736, 0.1236, 0.212], ["Ge", 0.3736, 0.6236, 0.212], ["Ge", 0.8736, 0.1236, 0.212], ["Ge", 0.8736, 0.6236, 0.212], ["Si", 0.1264, 0.3764, 0.212], ["Si", 0.1264, 0.8764, 0.212], ["Si", 0.6264, 0.3764, 0.212], ["Si", 0.6264, 0.8764, 0.212], ["Si", 0.2486, 0.9986, 0.1704], ["Si", 0.2486, 0.4986, 0.1704], ["Si", 0.7486, 0.9986, 0.1704], ["Si", 0.7486, 0.4986, 0.1704], ["Ge", 0.0014, 0.2514, 0.1704], ["Ge", 0.0014, 0.7514, 0.1704], ["Ge", 0.5014, 0.2514, 0.1704], ["Ge", 0.5014, 0.7514, 0.1704], ["Ge", 0.1264, 0.1236, 0.1278], ["Ge", 0.3736, 0.3764, 0.1278], ["Ge", 0.1264, 0.6236, 0.1278], ["Ge", 0.3736, 0.8764, 0.1278], ["Ge", 0.6264, 0.1236, 0.1278], ["Ge", 0.8736, 0.3764, 0.1278], ["Ge", 0.6264, 0.6236, 0.1278], ["Ge", 0.8736, 0.8764, 0.1278], ["Ge", 0.9988, 0.9974, 0.0823], ["Ge", 0.2518, 0.2532, 0.0846], ["Ge", 0.004, 0.4949, 0.0838], ["Ge", 0.2521, 0.7481, 0.0832], ["Ge", 0.5025, 0.9958, 0.0848], ["Ge", 0.7569, 0.2473, 0.0824], ["Ge", 0.4968, 0.4989, 0.0834], ["Ge", 0.752, 0.7542, 0.0842], ["Ge", 0.3771, 0.124, 0.0441], ["Ge", 0.3689, 0.6189, 0.0378], ["Ge", 0.8805, 0.1212, 0.0353], ["Ge", 0.8824, 0.6283, 0.0433], ["Si", 0.1326, 0.3752, 0.041], ["Si", 0.1289, 0.8729, 0.042], ["Si", 0.6305, 0.3791, 0.0441], ["Si", 0.6296, 0.8786, 0.0417], ["Si", 0.2412, 0.0105, 0.0056], ["Si", 0.2339, 0.5042, 0.9954], ["Si", 0.7284, 0.0156, 0.9979], ["Si", 0.7343, 0.5248, 0.0078], ["Ge", 0.0451, 0.2278, 0.995], ["Ge", 0.032, 0.7233, 0.9968], ["Ge", 0.5249, 0.2321, 0.0035], ["Ge", 0.5254, 0.7282, 0.0005], ["O", 0.5977, 0.6964, 0.5465], ["O", 0.7303, 0.6344, 0.9056], ["O", 0.086, 0.5884, 0.6332], ["O", 0.6358, 0.1257, 0.9915], ["Mg", 0.313, 0.2659, 0.5822], ["Ge", 0.2944, 0.9848, 0.5676], ["O", 0.3612, 0.6122, 0.762], ["O", 0.6345, 0.8555, 0.8545], ["O", 0.2389, 0.5276, 0.49], ["O", 0.9262, 0.1172, 0.8099], ["O", 0.7038, 0.2791, 0.4804], ["O", 0.7439, 0.5042, 0.5232], ["Mg", 0.9763, 0.2908, 0.8012], ["Mg", 0.3877, 0.9634, 0.7189], ["O", 0.4823, 0.2591, 0.9502], ["Mg", 0.4168, 0.5235, 0.811], ["Ge", 0.7834, 0.6046, 0.7145], ["O", 0.6329, 0.615, 0.991], ["O", 0.4785, 0.8275, 0.6974], ["O", 0.0605, 0.3697, 0.682], ["O", 0.8859, 0.3807, 0.4412], ["O", 0.8304, 0.9375, 0.6471], ["Mg", 0.4018, 0.4894, 0.6183], ["O", 0.3206, 0.9162, 0.9786], ["Ge", 0.0435, 0.371, 0.5507], ["O", 0.463, 0.3042, 0.6232], ["O", 0.3113, 0.0896, 0.9139], ["O", 0.059, 0.7244, 0.8731], ["O", 0.9173, 0.5865, 0.7417], ["Mg", 0.2512, 0.729, 0.7953], ["O", 0.0795, 0.9725, 0.9071], ["O", 0.1701, 0.0234, 0.8373], ["O", 0.5109, 0.7346, 0.62], ["O", 0.7642, 0.4725, 0.6863], ["O", 0.1806, 0.9865, 0.5329], ["Ge", 0.4187, 0.7214, 0.6658], ["Ge", 0.6476, 0.6115, 0.5032], ["N", 0.333, 0.1578, 0.7839], ["O", 0.6876, 0.3803, 0.9085], ["O", 0.1498, 0.1065, 0.9864], ["O", 0.0561, 0.2561, 0.8554], ["O", 0.7756, 0.9104, 0.7875], ["Ge", 0.1036, 0.4253, 0.636], ["Ge", 0.6743, 0.3057, 0.7971], ["Ge", 0.397, 0.2446, 0.827], ["O", 0.406, 0.2833, 0.8839], ["O", 0.8876, 0.3145, 0.7416], ["Ge", 0.0232, 0.3372, 0.8987], ["Ge", 0.6924, 0.5959, 0.7984], ["O", 0.3696, 0.5941, 0.5662], ["O", 0.526, 0.3319, 0.8128], ["Mg", 0.9806, 0.0891, 0.8651], ["O", 0.0227, 0.8399, 0.6149], ["Mg", 0.0091, 0.6709, 0.5815], ["O", 0.9101, 0.0353, 0.7327], ["N", 0.413, 0.5661, 0.6742], ["O", 0.6914, 0.011, 0.7049], ["N", 0.8472, 0.2063, 0.6674], ["O", 0.2622, 0.771, 0.6633], ["Ge", 0.7791, 0.3174, 0.7023], ["Ge", 0.3312, 0.5255, 0.719], ["O", 0.7674, 0.9514, 0.9578], ["O", 0.2168, 0.9677, 0.7441], ["Ge", 0.1787, 0.4796, 0.8345], ["O", 0.1616, 0.2744, 0.5449], ["Mg", 0.0592, 0.9184, 0.7235], ["O", 0.0146, 0.7701, 0.6886], ["O", 0.6286, 0.2717, 0.7105], ["O", 0.709, 0.4497, 0.7779], ["Mg", 0.0369, 0.4479, 0.7355], ["Ge", 0.8324, 0.0522, 0.6828], ["O", 0.0456, 0.036, 0.6747], ["Ge", 0.2646, 0.0122, 0.7928], ["O", 0.9819, 0.7544, 0.9465], ["N", 0.0452, 0.4915, 0.8018], ["O", 0.8884, 0.2108, 0.9047], ["O", 0.1703, 0.5743, 0.7121], ["N", 0.6849, 0.1535, 0.7769], ["O", 0.4023, 0.369, 0.4483], ["O", 0.1469, 0.4517, 0.8878], ["O", 0.2713, 0.1952, 0.475], ["O", 0.7764, 0.7384, 0.686], ["O", 0.579, 0.4935, 0.5998], ["O", 0.4671, 0.5202, 0.9079], ["Mg", 0.5673, 0.6485, 0.8889], ["O", 0.1359, 0.5994, 0.9747], ["Mg", 0.3807, 0.4836, 0.5166], ["Ge", 0.2252, 0.9875, 0.8862], ["Ge", 0.9766, 0.64, 0.7925], ["O", 0.6437, 0.1405, 0.8924], ["O", 0.8121, 0.4702, 0.9711], ["Ge", 0.0652, 0.9964, 0.6219], ["O", 0.0651, 0.309, 0.9493], ["O", 0.9201, 0.3052, 0.5261], ["O", 0.3748, 0.1146, 0.5596], ["N", 0.3388, 0.3656, 0.7218], ["N", 0.7123, 0.2812, 0.5721], ["Ge", 0.9886, 0.8375, 0.8984], ["Mg", 0.4632, 0.2837, 0.6838], ["O", 0.0465, 0.0258, 0.4705], ["O", 0.5194, 0.0745, 0.471], ["O", 0.519, 0.9927, 0.9246], ["N", 0.8256, 0.6761, 0.8178], ["Ge", 0.4705, 0.1344, 0.9016], ["O", 0.9854, 0.0954, 0.5935], ["Mg", 0.0943, 0.8768, 0.5004], ["O", 0.2727, 0.6047, 0.837], ["O", 0.7813, 0.3029, 0.8365], ["Ge", 0.7846, 0.5002, 0.919], ["O", 0.2244, 0.9966, 0.6158], ["O", 0.8859, 0.8663, 0.4444], ["Mg", 0.0179, 0.2096, 0.7036], ["O", 0.0554, 0.5236, 0.5462], ["O", 0.9999, 0.58, 0.467], ["Mg", 0.8712, 0.2224, 0.6042], ["O", 0.3118, 0.8564, 0.8944], ["O", 0.2439, 0.3972, 0.6169], ["Mg", 0.4304, 0.1805, 0.5061], ["Ge", 0.1386, 0.6801, 0.6738], ["Ge", 0.4512, 0.7234, 0.5697], ["O", 0.3857, 0.8581, 0.5588], ["O", 0.3466, 0.8841, 0.8067], ["Ge", 0.7494, 0.2533, 0.8867], ["Ge", 0.4151, 0.391, 0.9255], ["Ge", 0.5687, 0.3438, 0.5842], ["O", 0.5345, 0.968, 0.7585], ["O", 0.8461, 0.6881, 0.6103], ["Ge", 0.1193, 0.6176, 0.5], ["N", 0.2908, 0.373, 0.8125], ["O", 0.1746, 0.7545, 0.4664], ["O", 0.9309, 0.4725, 0.9009], ["O", 0.9931, 0.3645, 0.6028], ["O", 0.0687, 0.7355, 0.5317], ["Mg", 0.5134, 0.9431, 0.8173], ["O", 0.4576, 0.1187, 0.7041], ["N", 0.8662, 0.9136, 0.8737], ["Ge", 0.7841, 0.8296, 0.8353], ["O", 0.5209, 0.5449, 0.4801], ["O", 0.493, 0.7616, 0.9465], ["O", 0.3059, 0.4201, 0.9634], ["Ge", 0.4066, 0.8884, 0.9353], ["O", 0.4524, 0.3383, 0.5438], ["Ge", 0.766, 0.3429, 0.5249], ["Ge", 0.2601, 0.2936, 0.7624], ["Ge", 0.8209, 0.0594, 0.7784], ["Mg", 0.6981, 0.9623, 0.9043], ["Mg", 0.6783, 0.6332, 0.6017], ["Mg", 0.1374, 0.1365, 0.5068], ["Mg", 0.0689, 0.5964, 0.9126], ["Ge", 0.8931, 0.7929, 0.6475], ["O", 0.7104, 0.7112, 0.4702], ["O", 0.1059, 0.2726, 0.7553], ["O", 0.4561, 0.0979, 0.8478], ["O", 0.0746, 0.7562, 0.7803], ["O", 0.567, 0.6051, 0.8288], ["O", 0.3773, 0.8776, 0.4447], ["Ge", 0.5893, 0.1057, 0.7327], ["O", 0.6706, 0.6629, 0.7485], ["Mg", 0.6369, 0.8427, 0.7246]]}, "structure_after_r2scan": {"lattice_angstrom": [[11.229, 0.0, 0.0], [0.0, 11.229, 0.0], [0.0, 0.0, 32.951]], "sites_fractional": [["Ge", 0.9783, 0.9815, 0.4227], ["Ge", 0.2841, 0.2671, 0.4269], ["Ge", 0.9848, 0.4901, 0.4223], ["Ge", 0.2609, 0.7831, 0.4229], ["Ge", 0.4793, 0.9885, 0.4278], ["Ge", 0.7644, 0.2841, 0.4277], ["Ge", 0.4842, 0.4874, 0.4256], ["Ge", 0.772, 0.768, 0.4238], ["Ge", 0.3759, 0.1231, 0.3812], ["Ge", 0.3667, 0.6276, 0.3853], ["Ge", 0.8617, 0.1266, 0.3858], ["Ge", 0.8723, 0.6241, 0.3802], ["Si", 0.1351, 0.3787, 0.387], ["Si", 0.1259, 0.8869, 0.3793], ["Si", 0.6289, 0.3855, 0.3831], ["Si", 0.6252, 0.8818, 0.3862], ["Si", 0.25, 0.0048, 0.3389], ["Si", 0.2492, 0.4991, 0.3418], ["Si", 0.7453, 0.9996, 0.3417], ["Si", 0.7484, 0.5018, 0.3394], ["Ge", 0.0034, 0.2514, 0.3443], ["Ge", 0.0038, 0.7527, 0.3402], ["Ge", 0.5046, 0.2532, 0.3413], ["Ge", 0.5034, 0.7513, 0.3432], ["Ge", 0.1264, 0.1236, 0.2982], ["Ge", 0.3736, 0.3764, 0.2982], ["Ge", 0.1264, 0.6236, 0.2982], ["Ge", 0.3736, 0.8764, 0.2982], ["Ge", 0.6264, 0.1236, 0.2982], ["Ge", 0.8736, 0.3764, 0.2982], ["Ge", 0.6264, 0.6236, 0.2982], ["Ge", 0.8736, 0.8764, 0.2982], ["Ge", 0.0014, 0.9986, 0.2546], ["Ge", 0.2486, 0.2514, 0.2546], ["Ge", 0.0014, 0.4986, 0.2546], ["Ge", 0.2486, 0.7514, 0.2546], ["Ge", 0.5014, 0.9986, 0.2546], ["Ge", 0.7486, 0.2514, 0.2546], ["Ge", 0.5014, 0.4986, 0.2546], ["Ge", 0.7486, 0.7514, 0.2546], ["Ge", 0.3736, 0.1236, 0.212], ["Ge", 0.3736, 0.6236, 0.212], ["Ge", 0.8736, 0.1236, 0.212], ["Ge", 0.8736, 0.6236, 0.212], ["Si", 0.1264, 0.3764, 0.212], ["Si", 0.1264, 0.8764, 0.212], ["Si", 0.6264, 0.3764, 0.212], ["Si", 0.6264, 0.8764, 0.212], ["Si", 0.2486, 0.9986, 0.1704], ["Si", 0.2486, 0.4986, 0.1704], ["Si", 0.7486, 0.9986, 0.1704], ["Si", 0.7486, 0.4986, 0.1704], ["Ge", 0.0014, 0.2514, 0.1704], ["Ge", 0.0014, 0.7514, 0.1704], ["Ge", 0.5014, 0.2514, 0.1704], ["Ge", 0.5014, 0.7514, 0.1704], ["Ge", 0.1264, 0.1236, 0.1278], ["Ge", 0.3736, 0.3764, 0.1278], ["Ge", 0.1264, 0.6236, 0.1278], ["Ge", 0.3736, 0.8764, 0.1278], ["Ge", 0.6264, 0.1236, 0.1278], ["Ge", 0.8736, 0.3764, 0.1278], ["Ge", 0.6264, 0.6236, 0.1278], ["Ge", 0.8736, 0.8764, 0.1278], ["Ge", 0.9978, 0.9964, 0.0825], ["Ge", 0.2527, 0.2513, 0.0846], ["Ge", 0.0041, 0.4938, 0.0841], ["Ge", 0.2524, 0.746, 0.0835], ["Ge", 0.5027, 0.9946, 0.0846], ["Ge", 0.7564, 0.2458, 0.0823], ["Ge", 0.4971, 0.4976, 0.0834], ["Ge", 0.7522, 0.7534, 0.0841], ["Ge", 0.3736, 0.1191, 0.043], ["Ge", 0.3668, 0.6154, 0.0372], ["Ge", 0.8769, 0.1173, 0.0348], ["Ge", 0.8789, 0.623, 0.043], ["Si", 0.1304, 0.3714, 0.041], ["Si", 0.1255, 0.8679, 0.0425], ["Si", 0.6277, 0.3751, 0.0432], ["Si", 0.6286, 0.8765, 0.0408], ["Si", 0.2349, 0.0052, 0.0054], ["Si", 0.2297, 0.4997, 0.9952], ["Si", 0.7253, 0.0127, 0.9967], ["Si", 0.731, 0.5207, 0.0066], ["Ge", 0.0423, 0.2229, 0.9957], ["Ge", 0.0268, 0.7188, 0.9968], ["Ge", 0.5221, 0.2264, 0.0027], ["Ge", 0.5237, 0.724, 0.0005], ["O", 0.5925, 0.6881, 0.5453], ["O", 0.7238, 0.6251, 0.9027], ["O", 0.0811, 0.5799, 0.6322], ["O", 0.6335, 0.123, 0.9889], ["Mg", 0.3084, 0.2559, 0.5799], ["Ge", 0.2909, 0.9743, 0.5642], ["O", 0.3525, 0.5958, 0.7611], ["O", 0.6265, 0.8415, 0.8534], ["O", 0.2365, 0.5267, 0.4867], ["O", 0.92, 0.1022, 0.8072], ["O", 0.7011, 0.2811, 0.4776], ["O", 0.7395, 0.501, 0.5229], ["Mg", 0.9699, 0.276, 0.7997], ["Mg", 0.3781, 0.9485, 0.7181], ["O", 0.4731, 0.2496, 0.9492], ["Mg", 0.408, 0.5074, 0.81], ["Ge", 0.7785, 0.595, 0.7129], ["O", 0.6309, 0.6118, 0.9894], ["O", 0.4718, 0.814, 0.6965], ["O", 0.051, 0.3593, 0.6795], ["O", 0.8927, 0.3695, 0.4378], ["O", 0.8273, 0.9302, 0.646], ["Mg", 0.396, 0.4786, 0.6164], ["O", 0.3117, 0.9105, 0.9777], ["Ge", 0.0403, 0.3659, 0.5486], ["O", 0.4584, 0.292, 0.6209], ["O", 0.3014, 0.0809, 0.9123], ["O", 0.0484, 0.7099, 0.8738], ["O", 0.9102, 0.5731, 0.7407], ["Mg", 0.2428, 0.712, 0.7952], ["O", 0.0704, 0.96, 0.9063], ["O", 0.1611, 0.0076, 0.8366], ["O", 0.5003, 0.7235, 0.6188], ["O", 0.7574, 0.4629, 0.6847], ["O", 0.1785, 0.9788, 0.5291], ["Ge", 0.4106, 0.7088, 0.6648], ["Ge", 0.6444, 0.6074, 0.5014], ["N", 0.3237, 0.1418, 0.783], ["O", 0.6809, 0.3715, 0.9079], ["O", 0.1442, 0.1005, 0.9853], ["O", 0.0471, 0.24, 0.8547], ["O", 0.7677, 0.8959, 0.7861], ["Ge", 0.0975, 0.4165, 0.6342], ["Ge", 0.665, 0.2912, 0.7962], ["Ge", 0.3864, 0.2302, 0.8262], ["O", 0.3983, 0.2734, 0.8826], ["O", 0.8792, 0.3023, 0.7396], ["Ge", 0.0138, 0.3224, 0.8979], ["Ge", 0.6837, 0.582, 0.7968], ["O", 0.3652, 0.5825, 0.564], ["O", 0.5155, 0.3168, 0.8106], ["Mg", 0.9712, 0.0739, 0.8633], ["O", 0.0171, 0.834, 0.6137], ["Mg", 0.0069, 0.6658, 0.5801], ["O", 0.8967, 0.0222, 0.7292], ["N", 0.4014, 0.5533, 0.6725], ["O", 0.6752, 0.9983, 0.7027], ["N", 0.835, 0.1962, 0.6653], ["O", 0.2547, 0.7609, 0.6637], ["Ge", 0.7693, 0.3079, 0.7009], ["Ge", 0.3221, 0.5106, 0.7177], ["O", 0.7634, 0.9485, 0.9563], ["O", 0.2076, 0.9523, 0.7434], ["Ge", 0.1698, 0.4622, 0.8335], ["O", 0.1579, 0.2687, 0.5423], ["Mg", 0.0528, 0.9165, 0.7185], ["O", 0.0087, 0.7618, 0.6874], ["O", 0.6193, 0.2609, 0.709], ["O", 0.7002, 0.4352, 0.7772], ["Mg", 0.0267, 0.4325, 0.734], ["Ge", 0.8122, 0.0444, 0.681], ["O", 0.0535, 0.0327, 0.6725], ["Ge", 0.2552, 0.9966, 0.7922], ["O", 0.9708, 0.749, 0.9475], ["N", 0.0358, 0.4731, 0.8008], ["O", 0.8796, 0.1991, 0.904], ["O", 0.1611, 0.5611, 0.7115], ["N", 0.678, 0.141, 0.7747], ["O", 0.4004, 0.3663, 0.446], ["O", 0.1389, 0.4351, 0.8868], ["O", 0.2707, 0.1911, 0.4728], ["O", 0.7716, 0.7285, 0.6844], ["O", 0.5734, 0.4837, 0.5984], ["O", 0.4608, 0.5094, 0.9059], ["Mg", 0.5602, 0.6393, 0.8868], ["O", 0.1304, 0.5939, 0.9743], ["Mg", 0.3757, 0.4746, 0.5136], ["Ge", 0.2161, 0.9755, 0.8859], ["Ge", 0.9682, 0.6225, 0.7925], ["O", 0.6341, 0.1305, 0.8915], ["O", 0.8087, 0.4684, 0.9694], ["Ge", 0.0632, 0.9897, 0.6201], ["O", 0.0554, 0.3001, 0.9489], ["O", 0.9168, 0.3035, 0.5232], ["O", 0.3708, 0.105, 0.5568], ["N", 0.3298, 0.3504, 0.72], ["N", 0.7082, 0.2736, 0.5693], ["Ge", 0.9787, 0.8246, 0.8984], ["Mg", 0.4551, 0.2703, 0.6817], ["O", 0.0397, 0.025, 0.4688], ["O", 0.5206, 0.07, 0.4692], ["O", 0.5101, 0.9841, 0.9242], ["N", 0.8163, 0.6622, 0.8159], ["Ge", 0.4616, 0.1252, 0.9011], ["O", 0.9842, 0.0897, 0.5916], ["Mg", 0.0838, 0.8723, 0.4979], ["O", 0.2643, 0.5869, 0.8365], ["O", 0.7712, 0.2862, 0.8357], ["Ge", 0.7785, 0.492, 0.9174], ["O", 0.2216, 0.9851, 0.6123], ["O", 0.889, 0.8601, 0.4425], ["Mg", 0.0106, 0.1975, 0.7], ["O", 0.058, 0.5182, 0.5452], ["O", 0.9939, 0.5728, 0.4668], ["Mg", 0.8663, 0.2138, 0.6022], ["O", 0.3045, 0.846, 0.8944], ["O", 0.238, 0.3859, 0.6155], ["Mg", 0.4294, 0.1726, 0.5041], ["Ge", 0.1317, 0.6688, 0.6739], ["Ge", 0.4451, 0.7128, 0.5681], ["O", 0.3814, 0.847, 0.5552], ["O", 0.3381, 0.8691, 0.806], ["Ge", 0.7404, 0.2428, 0.8867], ["Ge", 0.4071, 0.3816, 0.9242], ["Ge", 0.5641, 0.3346, 0.5821], ["O", 0.5251, 0.9547, 0.7582], ["O", 0.842, 0.6804, 0.6085], ["Ge", 0.1159, 0.6144, 0.4982], ["N", 0.2807, 0.3564, 0.8109], ["O", 0.1662, 0.7513, 0.4636], ["O", 0.9233, 0.4596, 0.8988], ["O", 0.9872, 0.3578, 0.6004], ["O", 0.0644, 0.7313, 0.5301], ["Mg", 0.5036, 0.9296, 0.8172], ["O", 0.4465, 0.1061, 0.7033], ["N", 0.8582, 0.9008, 0.8723], ["Ge", 0.7766, 0.8152, 0.8342], ["O", 0.518, 0.5413, 0.478], ["O", 0.4873, 0.7533, 0.9463], ["O", 0.2988, 0.417, 0.962], ["Ge", 0.3993, 0.8787, 0.9354], ["O", 0.4488, 0.3301, 0.5415], ["Ge", 0.7626, 0.3393, 0.5228], ["Ge", 0.2516, 0.2772, 0.7606], ["Ge", 0.8126, 0.045, 0.7764], ["Mg", 0.6896, 0.9516, 0.9037], ["Mg", 0.6769, 0.6206, 0.5984], ["Mg", 0.1362, 0.1308, 0.5042], ["Mg", 0.0644, 0.5808, 0.9122], ["Ge", 0.8881, 0.7846, 0.646], ["O", 0.7095, 0.7096, 0.4697], ["O", 0.0973, 0.2575, 0.7528], ["O", 0.4478, 0.0861, 0.8473], ["O", 0.0682, 0.7362, 0.782], ["O", 0.5575, 0.5932, 0.8267], ["O", 0.3767, 0.8734, 0.4432], ["Ge", 0.5769, 0.0925, 0.7324], ["O", 0.6632, 0.6491, 0.7466], ["Mg", 0.628, 0.8289, 0.7243]]}, "definitions": "The barrier for holes is the channel's valence edge less the insulator's, and that for electrons is the insulator's conduction edge less the channel's. By our own rule, the glass's valence edge passes over one filled level for every 20 anions, which in oxides usually puts it 0.2 to 0.7 eV under the highest, and with nitrogen can put it further. Its conduction edge passes over up to as many empty levels that are spread over fewer than ten atoms.", "run_times": ["r²SCAN and HSE06 on the channel's crystal in our DFT code (8 atoms): 227 s on 16 vCPUs (AMD EPYC).", "melt, quench and vibrations of the glass with PET-MAD, 6 runs (121 atoms): 3,193 to 3,471 s each on 4 vCPUs (AMD EPYC).", "r²SCAN relaxation of the glass in our DFT code, 6 runs (121 atoms): 292 to 993 s each on 16 vCPUs (AMD EPYC, Intel Xeon).", "levels of the glass in our DFT code, once with HSE06 and twice with dielectric-dependent PBE0, 6 runs (121 atoms): 410 to 2,894 s each on 16 vCPUs (AMD EPYC, Intel Xeon).", "melt and quench of the insulator on the channel with PET-MAD, 10 runs (247 atoms): 771 to 1,704 s each on 16 vCPUs (AMD EPYC, Intel Xeon).", "r²SCAN relaxation of the stack in our DFT code, 10 runs (247 atoms): 193 to 1,068 s each on 16 vCPUs (Intel Xeon)."]}